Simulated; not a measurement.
{"formula": "MgZnGe2O6", "space_group": "C2/c", "property": "Seebeck coefficient against doping and temperature", "of": {"carriers": "holes"}, "method": {"name": "Boltzmann equation at a constant relaxation time, on HSE06's bands with spin–orbit coupling, as our own script fitted them to its levels and r²SCAN's", "program": "The DFT code and BoltzTraP2 26.3.1", "known_error": "In our only tests with gaps over 1 eV in r²SCAN, on three oxides and TiCoSb, whose gaps reach 2.2 eV, it fell short of all 14 measured coefficients, typically by a third."}, "notes": ["BoltzTraP2 interpolated the bands from 245 k-points that symmetry leaves distinct, and misses further points near the edges by about 4 meV.", "Each mass is that of one parabolic band with as many holes and the same conductivity or Seebeck coefficient.", "The values without an axis are for grains of all orientations side by side. In so low a symmetry the axes are the conductivity's principal ones, which are found anew at each doping and temperature.", "While one sign of carrier conducts, the coefficient depends on how the relaxation time changes with energy, and not on its length. The second set of values has scattering in proportion to the density of states, which in doped crystals missed measurements by more, nearly always falling short, and sometimes had the wrong sign.", "Doping only moves the Fermi level in the static crystal's bands, which is crude at 10²¹ per cm³. Phonon drag and polarons are left out, and whether the crystal can be so doped or so heated isn't calculated.", "The remaining notes are on the crystal's structure and ground state.", "The gap in r²SCAN is typically 20 to 30% too narrow, by our tests."], "caution": "Some of these results are doubtful; see the notes after them.", "values": {"net_doping_per_cm3": [1e+18, 1e+19, 1e+20, 1e+21], "seebeck_coefficient_microvolt_per_K": {"300 K": [690, 492, 298, 131], "600 K": [785, 586, 389, 198], "900 K": [829, 630, 432, 236]}, "seebeck_coefficient_with_scattering_by_density_of_states_microvolt_per_K": {"300 K": [608, 410, 218, 58], "600 K": [710, 512, 315, 131], "900 K": [770, 571, 374, 182]}, "seebeck_coefficient_by_axis_microvolt_per_K": {"best conducting": {"300 K": [697, 499, 304, 130], "600 K": [782, 584, 386, 194], "900 K": [824, 625, 427, 231]}, "second": {"300 K": [644, 447, 254, 104], "600 K": [760, 562, 366, 235], "900 K": [860, 662, 464, 266]}, "third": {"300 K": [733, 535, 341, 163], "600 K": [825, 627, 429, 184], "900 K": [819, 621, 423, 231]}}, "conductivity_over_relaxation_time_1e18_per_ohm_m_s": {"300 K": [0.013, 0.13, 1.2, 11], "600 K": [0.0091, 0.091, 0.9, 8.2], "900 K": [0.0067, 0.067, 0.66, 6.2]}, "conductivity_over_relaxation_time_by_axis_1e18_per_ohm_m_s": {"best conducting": {"300 K": [0.027, 0.27, 2.7, 25], "600 K": [0.02, 0.2, 2.0, 18], "900 K": [0.014, 0.14, 1.4, 13]}, "second": {"300 K": [0.0072, 0.071, 0.67, 4.4], "600 K": [0.0039, 0.039, 0.38, 3.5], "900 K": [0.0031, 0.031, 0.31, 3.0]}, "third": {"300 K": [0.0034, 0.034, 0.35, 3.9], "600 K": [0.0035, 0.035, 0.35, 3.2], "900 K": [0.0026, 0.026, 0.26, 2.4]}}, "fermi_level_below_the_valence_band_top_eV": {"300 K": [-0.14, -0.08, -0.02, 0.07], "600 K": [-0.35, -0.23, -0.11, 0.02], "900 K": [-0.59, -0.41, -0.23, -0.04]}, "conductivity_mass_in_electron_masses": {"300 K": [2.2, 2.2, 2.3, 2.5], "600 K": [3.1, 3.1, 3.1, 3.4], "900 K": [4.2, 4.2, 4.3, 4.6]}, "seebeck_mass_in_electron_masses": {"300 K": [4.6, 4.6, 4.7, 5.0], "600 K": [4.8, 4.8, 4.8, 4.7], "900 K": [4.5, 4.5, 4.5, 4.4]}, "highest_power_factor_over_relaxation_time_1e10_W_per_m_K2_s": {"300 K": 19, "600 K": 32, "900 K": 35}, "doping_at_that_power_factor_per_cm3": {"300 K": 8e+20, "600 K": 1e+21, "900 K": 1e+21}, "seebeck_coefficient_at_that_power_factor_microvolt_per_K": {"300 K": 143, "600 K": 198, "900 K": 236}, "gap_of_these_bands_eV": 4.39}, "structure": {"cell": {"a": 9.701, "b": 9.017, "c": 5.175, "beta": 102.51}, "sites": [["Mg", "4e", 0, 0.0931, 0.25], ["Zn", "4e", 0, 0.7343, 0.25], ["Ge", "8f", 0.1998, 0.4067, 0.2802], ["O", "8f", 0.1164, 0.0873, 0.6323], ["O", "8f", 0.1168, 0.2551, 0.1152], ["O", "8f", 0.1401, 0.4327, 0.5823]], "relaxed_in": "r²SCAN", "starting_structure": "a calculated one from the Alexandria database"}, "ground_state": {"method": "r²SCAN", "program": "dft", "energy_above_hull_meV_per_atom": 20, "magnetic_order": "none"}, "notes_on_the_results": {"notes": ["The bands are r²SCAN's, corrected by a fit to HSE06's own levels at 65 k-points. Near the edges the fit misses a point that is left out of it by about 18 meV, on average.", "The bands have a gap of 4.39 eV, against a gap of 3.22 eV in r²SCAN with spin–orbit coupling.", "Within 0.3 eV of their top, the valence bands have maxima at the zone-boundary point k = (1, 0, 0) (one valley), at a point near k = (0.03, 0, 0.26) (2 valleys, 0.23 eV lower), at a point near k = (0.75, 0.12, −0.4) (2 valleys, 0.24 eV lower) and at the zone-boundary point k = (1, 0, 0) (one valley, 0.28 eV lower). Here k is in the reciprocal axes of the conventional cell. Near the valence band's top the fit misses one of HSE06's own levels by 59 meV, so a valley there may be only the fit's, and the holes' masses and coefficients may be well off. Valleys with a barrier of under 15 meV between them count as one.", "The highest power factor is sought among the dopings of 10¹⁷ to 10²¹ per cm³ that give the coefficient the carriers' own sign, and leave the Fermi level within 0.5 eV of the gap. At 600 and 900 K it is still rising at one of those limits."]}, "run_times": {"this_property": ["r²SCAN+SOC single point with band energies, 7 runs (20 atoms, 48 k-points): from 17 s (bands at 11 k-points) to 46 s (bands at 77 k-points) on 16 vCPUs, summing to 3.4 min.", "Gaussian-process model of a hybrid's correction to the bands, 5 runs: 2 to 4 s each on 4 vCPUs (Intel Xeon), summing to 14 s.", "HSE06+SOC single point with band energies, 8 runs (20 atoms, 24 k-points, light settings): from 51 s (bands at 6 k-points) to 2.6 min (bands at 9 k-points) on 32 vCPUs, summing to 14 min.", "BoltzTraP2, band interpolation and Boltzmann transport (20 atoms, 12 bands, 245 irreducible k-points): 6 s on 4 vCPUs (Intel Xeon).", "BoltzTraP2, band interpolation and search for valleys (20 atoms, 12 bands, 245 irreducible k-points): 3 s on 4 vCPUs (Intel Xeon).", "Together these used 8.6 vCPU-hours."]}}